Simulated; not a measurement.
{"formula": "Nb2Si", "space_group": "Pnma", "property": "electric field gradients and quadrupole couplings", "method": {"name": "r²SCAN", "program": "dft", "known_error": "In our tests on 74 crystals, 83 quadrupole couplings of various elements lay typically 10% from the measured ones, and within 25% four times in five, though small ones can be far off."}, "notes": ["The gradients are for atoms at rest. Vzz is the tensor's principal value of largest size. A coupling is the size of eQVzz/h, for the isotope's tabulated quadrupole moment Q (Stone, IAEA, INDC(NDS)-0833, 2021). A site's number counts its element's sites in the structure's order."], "caution": "Some of these results are doubtful; see the notes after them.", "structure": {"cell": {"a": 6.756, "b": 3.504, "c": 8.362}, "sites": [["Nb", "4c", 0.0428, 0.25, 0.1702], ["Nb", "4c", 0.1383, 0.25, 0.5625], ["Si", "4c", 0.2487, 0.25, 0.8596]], "relaxed_in": "r²SCAN", "starting_structure": "a calculated one from the Open Quantum Materials Database"}, "values": {"sites": {"Nb1": {"Vzz_1e21_V_per_m2": 1.84, "asymmetry": 0.77, "Vzz_axis": "at 65° to its shortest bond (to Si)", "isotope": "93Nb", "quadrupole_coupling_size_MHz": 14.2, "highest_NQR_line_MHz": 2.25}, "Nb2": {"Vzz_1e21_V_per_m2": -4.05, "asymmetry": 0.38, "Vzz_axis": "at 81° to its shortest bond (to Si)", "isotope": "93Nb", "quadrupole_coupling_size_MHz": 31.3, "highest_NQR_line_MHz": 5.16}, "Si": {"Vzz_1e21_V_per_m2": -2.19, "asymmetry": 0.26}}}, "ground_state": {"method": "r²SCAN", "program": "dft", "energy_above_hull_meV_per_atom": 10, "magnetic_order": "none"}, "notes_on_the_results": {"notes": ["By Löwdin's projections, Nb1's d orbitals hold 4.32 electrons, and dxy + dx²−y² − (dxz + dyz)/2 − dz² is +0.08, with z along the axis of Vzz; Nb2's d orbitals hold 4.41 electrons, and dxy + dx²−y² − (dxz + dyz)/2 − dz² is −0.07, with z along the axis of Vzz. These counts move charge from anions to cations, so they compare only between sites with like neighbours, and to about 0.03 electron. A positive imbalance makes Vzz more positive, but uneven p orbitals, which aren't counted, often outweigh it.", "At Si, a coarser mesh of k-points may change the gradient by up to a quarter, or by 0.04 × 10²¹ V/m² where it is small."]}, "run_times": {"this_property": ["r²SCAN single point with electric field gradients (12 atoms, 900 k-points): 10 s on 16 vCPUs (AMD EPYC).", "r²SCAN single point with electric field gradients (12 atoms, 420 k-points): 12 s on 4 vCPUs (AMD EPYC).", "r²SCAN single point (12 atoms, 420 k-points): 19 s on 4 vCPUs (AMD EPYC).", "Together these used 4.7 vCPU-minutes."]}}